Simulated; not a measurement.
{"conductor": "Ir (fcc)", "space_group": "Fm-3m (225)", "shape": "a free-standing (111) film", "atoms_in_the_bare_cut's_repeat": "Ir14", "cover_on_the_upper_face": "H", "nominal_thickness_nm_at_r²SCAN's_lattice": 3.11, "series": ["The (111) films of Ir (fcc), with H on the upper face", "Covers on the 3.11 nm (111) film of Ir (fcc)"], "about": "The ballistic conductance counts the channels that are open along the current, with the atoms at rest. It's the most that this perfect periodic structure could pass, with ideal contacts, and isn't a resistivity: a real line conducts far less once it's longer than a mean free path, and roughness can scatter its surface's states most.", "method": "Plane-wave PAW DFT in VASP, in r²SCAN, PBEsol, RPBE and PBEsol+SOC, at 450 eV, with the datasets H and Ir, about 13 Å of vacuum and no dipole correction. The structure is r²SCAN's, and in PBEsol and RPBE it's scaled evenly to that method's own bulk volume, without being relaxed again. PBEsol+SOC adds spin–orbit coupling to PBEsol's converged potential, without further self-consistency. The self-consistent run, which gives the work function, has a Gaussian smearing of 0.06 eV, and k-points that span 60 Å or more. In its fixed potential we took the bands and their slopes at 170 k-points in r²SCAN. Our own script then continued each level linearly across its cell of that mesh, found the chemical potential at 300 K, and averaged the number of open channels over the electrons' energies. The bulk's values are calculated likewise, along the same direction. The nominal thickness is that of a layer that holds the conductor's atoms at the bulk's mean volume for an atom. The adsorption energy is over the bare film and half of a molecule of H2, at 0 K and with no zero-point energy, so a negative one binds. 1 fΩ m² is 10⁻¹⁵ Ω m², and one quantum is 77.5 µS.", "structure_found_by": "It's a flat cut through the crystal. It keeps r²SCAN's bulk lattice along its plane, in the shortest repeat. PBEsol relaxed all its atoms, both as cut and from a shaken start with no symmetry. The shaken one ended no lower, to within 6 meV, so r²SCAN then relaxed the other. Longer repeats and other packings weren't searched, so it needn't be the lowest form, and a real film might reconstruct or break up. One H atom in each 2 of those repeats was then set on the upper face at 6 places in turn, and the whole film was shaken and relaxed in PBEsol. Those ended up to 0.06 eV apart, and r²SCAN relaxed the lowest, in any symmetry that it nearly had and that cost it no energy. It did the same for the next that was over 0.02 eV higher, and this is the lower of the two. Other coverages, other orders and starts beneath the face weren't tried. The cover has one atom in every 2 repeats of the bare film, or 7.8 per nm². It's perfectly ordered, so it changes the bands but scatters nothing. Its atoms lie 2.7 Å apart, in rows that are 4.7 Å apart and run at 60° to [10-1] and 30° to [1-21]. r²SCAN's relaxation has 0.1 eV of smearing, and k-points that span 40 Å or more. With those it also tried a start with parallel moments and one with mixed signs. No moment of 0.1 μB stayed that lowers the cell by 3 meV, so the final runs start with no spin.", "tests": "Our sums gave free electrons' exact conductance within 1% in one, two and three dimensions, but they can miscount at a node or a small gap, usually upwards, unless the mesh there is very fine. Several metals' bulk conductances are within about 1% of those that a second code, our DFT code, gave by another method, and CoSi's and CuAl2's within 3%. A finer mesh moved most tested bulks' by at most about 1%. In seven films, of Cu, Ru, Mo, NiAl, MoP, CoSi and NbAs, a cutoff of 600 eV, 5 Å more vacuum, denser k-points or a finer mesh for the bands moved r²SCAN's conductance by at most 1.1%, its excess energy by 0.4% and its work function by 0.03 eV (0.7%). ", "lab_check": "The conductance hasn't been checked against measurements. The work functions missed our check, on 24 clean faces of ten elements, in films of 1.5 nm or more, against Derry, Kern and Worth's recommended values (as arXiv:1902.07811 quotes them). On average r²SCAN's were 0.28 eV (5.9%) off, PBEsol's 0.20 eV (4.2%) and RPBE's 0.41 eV (8.7%), mostly too low, where our mark was 5%. Their changes between faces were 38 to 43% off, against a mark of 35%, though about 89% had the right sign.", "results": {"r²SCAN": {"ballistic_conductance_along": {"[10-1]": {"in_quanta_of_2e2_over_h_per_nm_of_width": 60.0, "per_area_of_the_cross_section_per_fOhm_m2": 1.49, "the_bulk's_per_fOhm_m2": 2.01, "over_the_bulk's": 0.744, "over_the_bare_film's": 0.85, "quanta_with_the_chemical_potential_shifted_by_eV": {"-0.2": 58.7, "-0.1": 58.6, "+0.1": 59.4, "+0.2": 57.9}, "conductivity_over_the_bulk's_if_all_states_had_one_lifetime": 0.561}, "[1-21]": {"in_quanta_of_2e2_over_h_per_nm_of_width": 61.1, "per_area_of_the_cross_section_per_fOhm_m2": 1.52, "the_bulk's_per_fOhm_m2": 1.99, "over_the_bulk's": 0.765, "over_the_bare_film's": 0.898, "quanta_with_the_chemical_potential_shifted_by_eV": {"-0.2": 59.9, "-0.1": 59.9, "+0.1": 60.4, "+0.2": 60.3}, "conductivity_over_the_bulk's_if_all_states_had_one_lifetime": 0.606}}, "density_of_states_at_the_chemical_potential_per_eV_and_atom_of_the_conductor": 0.98, "the_bulk's_density_of_states": 0.876, "mean_of_the_two_faces'_work_functions_eV": 5.52, "adsorption_energy_eV_per_atom": -0.52}, "PBEsol": {"lengths_scaled_by": 0.9951, "ballistic_conductance_along": {"[10-1]": {"in_quanta_of_2e2_over_h_per_nm_of_width": 60.0, "per_area_of_the_cross_section_per_fOhm_m2": 1.5, "the_bulk's_per_fOhm_m2": 2.04, "over_the_bulk's": 0.735, "over_the_bare_film's": 0.855, "quanta_with_the_chemical_potential_shifted_by_eV": {"-0.2": 58.5, "-0.1": 58.3, "+0.1": 60.2, "+0.2": 58.6}, "conductivity_over_the_bulk's_if_all_states_had_one_lifetime": 0.552}, "[1-21]": {"in_quanta_of_2e2_over_h_per_nm_of_width": 61.0, "per_area_of_the_cross_section_per_fOhm_m2": 1.53, "the_bulk's_per_fOhm_m2": 2.02, "over_the_bulk's": 0.753, "over_the_bare_film's": 0.9, "quanta_with_the_chemical_potential_shifted_by_eV": {"-0.2": 59.9, "-0.1": 59.9, "+0.1": 61.2, "+0.2": 60.7}, "conductivity_over_the_bulk's_if_all_states_had_one_lifetime": 0.595}}, "density_of_states_at_the_chemical_potential_per_eV_and_atom_of_the_conductor": 0.997, "the_bulk's_density_of_states": 0.895, "mean_of_the_two_faces'_work_functions_eV": 5.54, "adsorption_energy_eV_per_atom": -0.6}, "RPBE": {"lengths_scaled_by": 1.0091, "ballistic_conductance_along": {"[10-1]": {"in_quanta_of_2e2_over_h_per_nm_of_width": 59.9, "per_area_of_the_cross_section_per_fOhm_m2": 1.48, "the_bulk's_per_fOhm_m2": 1.99, "over_the_bulk's": 0.741, "over_the_bare_film's": 0.858, "quanta_with_the_chemical_potential_shifted_by_eV": {"-0.2": 58.3, "-0.1": 58.1, "+0.1": 59.3, "+0.2": 58.0}, "conductivity_over_the_bulk's_if_all_states_had_one_lifetime": 0.555}, "[1-21]": {"in_quanta_of_2e2_over_h_per_nm_of_width": 60.9, "per_area_of_the_cross_section_per_fOhm_m2": 1.5, "the_bulk's_per_fOhm_m2": 1.98, "over_the_bulk's": 0.76, "over_the_bare_film's": 0.904, "quanta_with_the_chemical_potential_shifted_by_eV": {"-0.2": 59.5, "-0.1": 59.6, "+0.1": 60.4, "+0.2": 60.1}, "conductivity_over_the_bulk's_if_all_states_had_one_lifetime": 0.599}}, "density_of_states_at_the_chemical_potential_per_eV_and_atom_of_the_conductor": 1.08, "the_bulk's_density_of_states": 0.967, "mean_of_the_two_faces'_work_functions_eV": 5.34, "adsorption_energy_eV_per_atom": -0.34}, "PBEsol+SOC": {"lengths_scaled_by": 0.9951, "ballistic_conductance_along": {"[10-1]": {"in_quanta_of_2e2_over_h_per_nm_of_width": 55.6, "per_area_of_the_cross_section_per_fOhm_m2": 1.39, "the_bulk's_per_fOhm_m2": 1.94, "over_the_bulk's": 0.716, "over_the_bare_film's": 0.82, "quanta_with_the_chemical_potential_shifted_by_eV": {"-0.2": 54.0, "-0.1": 54.7, "+0.1": 54.6, "+0.2": 53.0}, "conductivity_over_the_bulk's_if_all_states_had_one_lifetime": 0.53}, "[1-21]": {"in_quanta_of_2e2_over_h_per_nm_of_width": 57.6, "per_area_of_the_cross_section_per_fOhm_m2": 1.44, "the_bulk's_per_fOhm_m2": 1.92, "over_the_bulk's": 0.75, "over_the_bare_film's": 0.88, "quanta_with_the_chemical_potential_shifted_by_eV": {"-0.2": 56.0, "-0.1": 57.0, "+0.1": 56.2, "+0.2": 55.4}, "conductivity_over_the_bulk's_if_all_states_had_one_lifetime": 0.593}}, "density_of_states_at_the_chemical_potential_per_eV_and_atom_of_the_conductor": 0.998, "the_bulk's_density_of_states": 0.91}}, "agreement_on_the_conductance_per_area": {"[10-1]": {"range_across_methods_as_percent_of_their_mean": 8, "it_is": "below the bulk's in every method"}, "[1-21]": {"range_across_methods_as_percent_of_their_mean": 6, "it_is": "below the bulk's in every method"}}, "inside_the_film": {"about": "In r²SCAN. The shares of the conductance along [10-1] weigh each state by its projections on the atoms' spheres, which favour d orbitals.", "layers": 14, "spacings_of_the_top_layers_in_the_bulk_and_here_A": [[2.224, 2.192], [2.224, 2.226], [2.224, 2.228]], "the_cover": {"atoms_per_nm2": 7.8, "height_over_the_conductor's_highest_atom_A": 1.59, "bonds_within_1.25_times_its_shortest_A": {"Ir": [1.59]}, "percent_of_the_conductance": 0.0}, "percent_of_the_conductance_by_layer_from_the_top": [["Ir2", 7.1], ["Ir2", 6.6], ["Ir2", 6.3], ["Ir2", 6.8], ["Ir2", 7.0], ["Ir2", 7.2], ["Ir2", 6.9], ["Ir2", 7.0], ["Ir2", 7.2], ["Ir2", 7.1], ["Ir2", 6.9], ["Ir2", 6.5], ["Ir2", 7.9], ["Ir2", 9.3]], "surface_states": {"about": "States with over three quarters of their weight within 5 Å of the outermost atoms. We haven't tested which of them are topological.", "percent_of_the_conductance": 0, "percent_of_the_atoms_that_lie_there": 38}}, "structure_in_r²SCAN": {"repeat_A": [[4.086, 2.3591, 0.0], [-1.362, 2.3591, 0.0]], "currents'_directions": {"[10-1]": [1.0, 0.0, 0.0], "[1-21]": [0.0, -1.0, 0.0]}, "atoms_A": [["Ir", 1.357, 0.798, 7.549], ["Ir", -0.006, 0.012, 9.725], ["Ir", 2.72, 1.586, 11.936], ["Ir", 1.356, 0.798, 14.166], ["Ir", -0.006, 0.012, 16.392], ["Ir", 2.718, 1.584, 18.617], ["Ir", 1.356, 0.798, 20.841], ["Ir", -0.006, 0.012, 23.064], ["Ir", 2.717, 1.584, 25.289], ["Ir", 1.355, 0.798, 27.519], ["Ir", -0.006, 0.011, 29.742], ["Ir", 2.717, 1.584, 31.948], ["Ir", 1.358, 0.799, 34.186], ["Ir", -0.014, 0.007, 36.423], ["Ir", 2.72, 3.158, 7.55], ["Ir", 1.356, 2.371, 9.723], ["Ir", 4.081, 3.944, 11.937], ["Ir", 2.718, 3.157, 14.168], ["Ir", 1.357, 2.371, 16.391], ["Ir", 4.081, 3.944, 18.616], ["Ir", 2.718, 3.157, 20.841], ["Ir", 1.356, 2.371, 23.066], ["Ir", 4.077, 3.942, 25.291], ["Ir", 2.718, 3.157, 27.513], ["Ir", 1.357, 2.371, 29.737], ["Ir", 4.076, 3.941, 31.987], ["Ir", 2.713, 3.154, 34.201], ["Ir", 1.343, 2.363, 36.347], ["H", -0.026, 0.0, 38.011]]}, "run_times": ["r²SCAN relaxation of a bulk crystal, in VASP, 2 runs (1 atoms): 13 to 29 s each on 16 vCPUs (AMD EPYC).", "r²SCAN bands of a bulk crystal, in VASP (1 atoms): 200 s on 16 vCPUs (AMD EPYC).", "PBEsol relaxation of a bulk crystal, in VASP, 2 runs (1 atoms): 6 to 26 s each on 16 vCPUs (AMD EPYC).", "PBEsol bands of a bulk crystal, in VASP (1 atoms): 95 s on 16 vCPUs (AMD EPYC).", "RPBE relaxation of a bulk crystal, in VASP, 2 runs (1 atoms): 7 to 15 s each on 16 vCPUs (AMD EPYC).", "RPBE bands of a bulk crystal, in VASP (1 atoms): 379 s on 16 vCPUs (AMD EPYC).", "PBEsol bands with spin–orbit coupling of a bulk crystal, in VASP (1 atoms): 740 s on 16 vCPUs (AMD EPYC).", "PBEsol relaxation of a film, in VASP, 2 runs (14 atoms): 384 to 2,368 s each on 16 vCPUs (AMD EPYC, Intel Xeon).", "r²SCAN relaxation of a film, in VASP (14 atoms): 1,321 s on 16 vCPUs (Intel Xeon).", "r²SCAN single point of a film, in VASP, 3 runs (14 atoms): 2,491 to 4,530 s each on 16 vCPUs (Intel Xeon).", "r²SCAN bands of a film, in VASP (14 atoms): 2,023 s on 16 vCPUs (AMD EPYC).", "r²SCAN single point of a bulk crystal, in VASP (1 atoms): 42 s on 16 vCPUs (AMD EPYC).", "PBEsol bands of a film, in VASP (14 atoms): 546 s on 16 vCPUs (AMD EPYC).", "PBEsol single point of a bulk crystal, in VASP (1 atoms): 28 s on 16 vCPUs (Intel Xeon).", "RPBE bands of a film, in VASP (14 atoms): 558 s on 16 vCPUs (AMD EPYC).", "RPBE single point of a bulk crystal, in VASP (1 atoms): 20 s on 16 vCPUs (Intel Xeon).", "PBEsol bands with spin–orbit coupling of a film, in VASP (14 atoms): 1,725 s on 16 vCPUs (AMD EPYC).", "PBEsol relaxation of a film, in VASP, 8 runs (29 atoms): 260 to 7,476 s each on 32 vCPUs (AMD EPYC, Intel Xeon).", "r²SCAN relaxation of a film, in VASP, 2 runs (29 atoms): 3,872 to 4,331 s each on 32 vCPUs (AMD EPYC).", "r²SCAN single point of a film, in VASP, 4 runs (29 atoms): 2,195 to 12,365 s each on 32 vCPUs (AMD EPYC, Intel Xeon).", "r²SCAN bands of a film, in VASP (29 atoms): 6,532 s on 32 vCPUs (Intel Xeon).", "r²SCAN relaxation of a molecule, in VASP, 2 runs (2 atoms): 26 to 31 s each on 16 vCPUs (AMD EPYC).", "r²SCAN single point of a molecule, in VASP (2 atoms): 12 s on 16 vCPUs (AMD EPYC).", "PBEsol bands of a film, in VASP (29 atoms): 2,246 s on 32 vCPUs (Intel Xeon).", "PBEsol single point of a film, in VASP (14 atoms): 591 s on 16 vCPUs (AMD EPYC).", "PBEsol relaxation of a molecule, in VASP, 2 runs (2 atoms): 6 to 11 s each on 16 vCPUs (AMD EPYC, Intel Xeon).", "PBEsol single point of a molecule, in VASP (2 atoms): 7 s on 16 vCPUs (AMD EPYC).", "RPBE bands of a film, in VASP (29 atoms): 3,141 s on 32 vCPUs (AMD EPYC).", "RPBE single point of a film, in VASP (14 atoms): 620 s on 16 vCPUs (AMD EPYC).", "RPBE relaxation of a molecule, in VASP, 2 runs (2 atoms): 6 to 25 s each on 16 vCPUs (AMD EPYC).", "RPBE single point of a molecule, in VASP (2 atoms): 8 s on 16 vCPUs (AMD EPYC).", "PBEsol bands with spin–orbit coupling of a film, in VASP (29 atoms): 9,029 s on 32 vCPUs (AMD EPYC)."]}